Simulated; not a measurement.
{"material": "amorphous Zn₀.₉Ga₀.₁O₀.₇₆N₀.₁₉ on GaN", "family": "amorphous insulators on GaN and silicon carbide", "design": {"channel": "GaN", "host": "Zn", "guest": "Ga", "share": 0.1, "nitrogen": 0.2}, "what": "one cell of amorphous Zn₀.₉Ga₀.₁O₀.₇₆N₀.₁₉", "formula": "Ga7Zn63N13O54", "method": "Quenched from the melt with the learned potential PET-MAD, which also gave the vibrations, and relaxed with its cell in r²SCAN (our DFT code). The gap with vibrations is from one snapshot, so its difference from the gap at rest is noisy. A gap is at Γ. It passes over one filled level for every 20 anions, and up to as many empty ones that are spread over fewer than ten atoms. The optical permittivity is from r²SCAN in VASP.", "check_against_measurements": {"summary": "Barriers for holes were compared with 18 photoemission values from three groups, mostly of simple oxides on GaN. A change of insulator within one group's values was 0.63 eV off, against 1.03 eV for predicting no change, but among the metal oxides alone it was hardly better than predicting no change. Barriers for electrons failed the same check (1.6 eV off, no better than no change), and oxynitrides, the interface's own dipole and the other properties are unchecked.", "properties": {"barrier for holes": {"bar": "missed, with an error in a change of 0.63 eV, where 0.5 was allowed and predicting no change gives 1.03", "least_change_taken_as_resolved": "0.65 eV"}}, "failed": {"barrier for electrons": "an error in a change of 1.63 eV, against a bar of 0.50 and 1.60 for predicting no change"}}, "known_limit": "Against 12 measured cases on GaN and SiC, ten of this method's conduction edges were within about 0.8 eV, as often high as low. MgO's was about 3 eV too low, and that of an oxide of Al and Ti 1.5 eV too high. So a change in the barrier for electrons between insulators was no better than predicting none.", "caveats": ["By our own rule, a cell is partly crystallised if its cations' strongest Bragg peak is over half a perfect crystal's. Glassy ones have 0.15 to 0.4 of it, and some lie between.", "The hybrid's gaps of these glasses can miss those of real films by about 2 eV either way. Silica's is 9.9 eV against a measured 8.9 (Afanas'ev and Stesmans, 2000), and MgO's barriers on GaN are 2.3 eV for holes and 0.1 for electrons, against a measured 1.2 and 2.8 (Supardan and colleagues, 2019)."], "quench_ps": 15.9, "partly_crystallised": false, "density_g_cm3": 5.305, "optical_permittivity_zz": 4.867, "gap_ev": {"r2scan": 1.002, "hse06": 2.038, "dielectric_dependent_pbe0": 2.373, "dielectric_dependent_pbe0_with_vibrations": 2.32}, "cations": {"Ga": {"anions_around": 4.143, "median_bond_angstrom": 1.917}, "Zn": {"anions_around": 3.698, "median_bond_angstrom": 1.971}}, "largest_force_left_ev_angstrom": 0.059, "structure_from_learned_potential": {"lattice_angstrom": [[12.126, 0.0, 0.0], [0.0, 12.126, 0.0], [0.0, 0.0, 12.126]], "sites_fractional": [["Zn", 0.6338, 0.0994, 0.2248], ["Zn", 0.9399, 0.6886, 0.363], ["Ga", 0.5488, 0.9681, 0.7388], ["O", 0.373, 0.3016, 0.82], ["Zn", 0.0535, 0.2045, 0.4848], ["Ga", 0.0053, 0.2712, 0.0677], ["Zn", 0.3946, 0.7454, 0.7581], ["O", 0.0829, 0.1577, 0.1465], ["N", 0.0126, 0.5663, 0.3096], ["O", 0.5005, 0.7271, 0.2757], ["Zn", 0.1756, 0.1131, 0.0159], ["O", 0.6511, 0.8599, 0.5045], ["O", 0.8439, 0.1979, 0.5678], ["Zn", 0.2138, 0.8058, 0.614], ["Zn", 0.5914, 0.8506, 0.2241], ["Zn", 0.8395, 0.0033, 0.8262], ["O", 0.9164, 0.9921, 0.1236], ["Zn", 0.4861, 0.7503, 0.029], ["Zn", 0.0444, 0.6715, 0.9795], ["O", 0.2713, 0.666, 0.6774], ["Zn", 0.7268, 0.434, 0.7619], ["Ga", 0.9887, 0.9101, 0.0101], ["N", 0.4846, 0.3529, 0.1445], ["Zn", 0.7613, 0.8044, 0.4132], ["O", 0.7825, 0.1499, 0.2642], ["Zn", 0.6517, 0.7254, 0.7824], ["Zn", 0.9818, 0.4182, 0.3665], ["Ga", 0.9599, 0.5124, 0.1698], ["O", 0.6118, 0.5051, 0.3113], ["Zn", 0.2198, 0.3651, 0.8684], ["O", 0.7494, 0.7446, 0.9134], ["O", 0.2572, 0.9021, 0.7356], ["O", 0.5153, 0.3664, 0.6499], ["O", 0.6427, 0.1631, 0.4947], ["Zn", 0.8941, 0.749, 0.8162], ["O", 0.4362, 0.6693, 0.8953], ["O", 0.1995, 0.1126, 0.8266], ["O", 0.4399, 0.3274, 0.4169], ["Zn", 0.7681, 0.8867, 0.6205], ["Zn", 0.5319, 0.6243, 0.388], ["O", 0.929, 0.1432, 0.8042], ["Zn", 0.5127, 0.3763, 0.2941], ["O", 0.1727, 0.7357, 0.9119], ["Zn", 0.2296, 0.8763, 0.1442], ["O", 0.7898, 0.6425, 0.4346], ["N", 0.7385, 0.4684, 0.5941], ["Zn", 0.5891, 0.0091, 0.4665], ["Zn", 0.5284, 0.2628, 0.5236], ["O", 0.2955, 0.5572, 0.3782], ["O", 0.8165, 0.3578, 0.377], ["Zn", 0.2044, 0.0482, 0.6744], ["Zn", 0.8488, 0.3568, 0.5593], ["O", 0.9479, 0.8939, 0.865], ["O", 0.3357, 0.8498, 0.0252], ["O", 0.0501, 0.5317, 0.0491], ["Zn", 0.5412, 0.3036, 0.8091], ["Zn", 0.2412, 0.8452, 0.3902], ["Zn", 0.1993, 0.0872, 0.3929], ["O", 0.2662, 0.9778, 0.2826], ["Ga", 0.0748, 0.209, 0.7961], ["Zn", 0.2908, 0.3835, 0.4154], ["Zn", 0.7834, 0.1909, 0.4176], ["O", 0.0056, 0.3617, 0.5118], ["Zn", 0.6132, 0.0899, 0.9379], ["O", 0.551, 0.8902, 0.0645], ["N", 0.4873, 0.0496, 0.858], ["O", 0.849, 0.415, 0.8553], ["Ga", 0.9943, 0.928, 0.4577], ["N", 0.8507, 0.262, 0.0342], ["O", 0.7949, 0.7414, 0.6875], ["Zn", 0.5463, 0.5492, 0.9109], ["Zn", 0.8114, 0.6843, 0.0499], ["O", 0.2718, 0.0684, 0.531], ["Zn", 0.1698, 0.6201, 0.7941], ["Ga", 0.5811, 0.5075, 0.6195], ["O", 0.7505, 0.0119, 0.9588], ["Zn", 0.1202, 0.3914, 0.6143], ["Zn", 0.5992, 0.3089, 0.05], ["O", 0.0013, 0.6255, 0.8179], ["N", 0.8129, 0.5389, 0.115], ["O", 0.338, 0.1222, 0.0327], ["Zn", 0.3644, 0.2576, 0.1053], ["O", 0.2428, 0.3514, 0.1421], ["N", 0.9049, 0.8402, 0.3609], ["O", 0.9553, 0.7716, 0.0709], ["O", 0.1888, 0.2613, 0.3874], ["Zn", 0.9382, 0.0897, 0.6426], ["Zn", 0.3559, 0.6718, 0.2526], ["Zn", 0.7366, 0.4909, 0.4124], ["O", 0.5545, 0.6037, 0.0679], ["O", 0.1065, 0.2573, 0.954], ["O", 0.268, 0.4339, 0.5729], ["Zn", 0.8418, 0.2931, 0.221], ["Zn", 0.1599, 0.6096, 0.3158], ["Zn", 0.1975, 0.4775, 0.0647], ["O", 0.617, 0.5617, 0.7637], ["N", 0.0348, 0.0676, 0.3959], ["Zn", 0.2973, 0.6611, 0.9759], ["Zn", 0.1379, 0.2882, 0.2408], ["Zn", 0.2198, 0.8871, 0.8909], ["Zn", 0.6676, 0.566, 0.1736], ["O", 0.9105, 0.9476, 0.5858], ["O", 0.6889, 0.2459, 0.7772], ["Zn", 0.9958, 0.0689, 0.2453], ["Zn", 0.9928, 0.4672, 0.8204], ["Zn", 0.8082, 0.1108, 0.0761], ["Zn", 0.3801, 0.9638, 0.556], ["O", 0.1358, 0.9501, 0.0229], ["O", 0.1183, 0.8393, 0.4929], ["Zn", 0.5202, 0.769, 0.5667], ["O", 0.2179, 0.7568, 0.2578], ["Zn", 0.7931, 0.6193, 0.595], ["O", 0.7103, 0.0022, 0.7205], ["Zn", 0.8248, 0.2467, 0.8705], ["Zn", 0.4277, 0.9792, 0.9968], ["O", 0.6105, 0.4005, 0.9233], ["Zn", 0.413, 0.9925, 0.2887], ["Zn", 0.8736, 0.8567, 0.2079], ["Zn", 0.3554, 0.3668, 0.6784], ["N", 0.0955, 0.3632, 0.7635], ["O", 0.5074, 0.0352, 0.6065], ["Zn", 0.4374, 0.4962, 0.1118], ["O", 0.6352, 0.1594, 0.0797], ["N", 0.5335, 0.8149, 0.7225], ["Zn", 0.3553, 0.1411, 0.856], ["O", 0.24, 0.5158, 0.906], ["Zn", 0.6997, 0.8684, 0.0069], ["N", 0.4988, 0.6084, 0.5388], ["Zn", 0.3355, 0.5884, 0.541], ["O", 0.0836, 0.1545, 0.641], ["O", 0.7333, 0.797, 0.1584], ["N", 0.9885, 0.3581, 0.204], ["Zn", 0.7057, 0.1516, 0.6488], ["O", 0.3592, 0.8182, 0.5037], ["N", 0.5608, 0.9916, 0.3072], ["O", 0.314, 0.5899, 0.1195], ["Zn", 0.8046, 0.4225, 0.0091]]}, "structure_after_r2scan": {"lattice_angstrom": [[12.287, 0.116, -0.159], [0.116, 11.867, 0.084], [-0.159, 0.084, 12.139]], "sites_fractional": [["Zn", 0.6381, 0.0988, 0.2317], ["Zn", 0.9361, 0.6873, 0.3608], ["Ga", 0.5513, 0.9802, 0.7336], ["O", 0.3768, 0.3085, 0.8283], ["Zn", 0.0503, 0.2056, 0.4878], ["Ga", 0.0038, 0.2674, 0.0679], ["Zn", 0.3905, 0.7629, 0.7589], ["O", 0.0862, 0.1532, 0.1501], ["N", 0.0119, 0.5657, 0.3061], ["O", 0.4936, 0.7293, 0.2708], ["Zn", 0.1782, 0.1134, 0.023], ["O", 0.651, 0.8598, 0.5038], ["O", 0.8506, 0.1991, 0.5667], ["Zn", 0.2146, 0.8084, 0.6126], ["Zn", 0.5909, 0.849, 0.2201], ["Zn", 0.8341, 0.005, 0.826], ["O", 0.9188, 0.9915, 0.1226], ["Zn", 0.4826, 0.749, 0.0307], ["Zn", 0.0472, 0.6724, 0.9761], ["O", 0.2712, 0.6655, 0.6763], ["Zn", 0.736, 0.432, 0.7524], ["Ga", 0.9874, 0.9098, 0.0092], ["N", 0.485, 0.3462, 0.157], ["Zn", 0.7589, 0.8097, 0.4088], ["O", 0.786, 0.1458, 0.2656], ["Zn", 0.6487, 0.726, 0.7773], ["Zn", 0.9823, 0.4145, 0.3637], ["Ga", 0.9589, 0.5109, 0.1659], ["O", 0.6077, 0.5023, 0.3115], ["Zn", 0.2212, 0.3652, 0.868], ["O", 0.7475, 0.7423, 0.9099], ["O", 0.2662, 0.8971, 0.7392], ["O", 0.5144, 0.3579, 0.6545], ["O", 0.6492, 0.164, 0.4909], ["Zn", 0.8903, 0.7472, 0.8145], ["O", 0.4361, 0.6734, 0.8915], ["O", 0.2037, 0.1091, 0.8275], ["O", 0.4382, 0.3145, 0.428], ["Zn", 0.7679, 0.8899, 0.618], ["Zn", 0.5276, 0.6244, 0.3853], ["O", 0.9314, 0.1411, 0.8039], ["Zn", 0.5118, 0.367, 0.3086], ["O", 0.1722, 0.7385, 0.9112], ["Zn", 0.2288, 0.8776, 0.1425], ["O", 0.789, 0.6433, 0.4287], ["N", 0.7351, 0.4679, 0.5875], ["Zn", 0.5941, 0.0119, 0.4626], ["Zn", 0.5095, 0.2269, 0.5405], ["O", 0.2943, 0.5585, 0.3785], ["O", 0.8201, 0.3578, 0.3717], ["Zn", 0.2122, 0.0514, 0.6753], ["Zn", 0.8535, 0.3613, 0.5579], ["O", 0.945, 0.8936, 0.864], ["O", 0.3361, 0.8518, 0.0274], ["O", 0.0486, 0.5289, 0.0469], ["Zn", 0.5492, 0.3059, 0.8139], ["Zn", 0.2375, 0.8477, 0.3883], ["Zn", 0.1981, 0.0906, 0.3956], ["O", 0.2665, 0.9823, 0.2834], ["Ga", 0.0756, 0.2069, 0.7967], ["Zn", 0.2931, 0.3803, 0.4207], ["Zn", 0.7863, 0.1926, 0.4169], ["O", 0.0061, 0.3667, 0.5141], ["Zn", 0.6092, 0.0875, 0.9451], ["O", 0.5518, 0.8902, 0.0591], ["N", 0.4892, 0.0573, 0.8541], ["O", 0.8519, 0.4199, 0.8561], ["Ga", 0.9922, 0.928, 0.4577], ["N", 0.851, 0.2598, 0.0343], ["O", 0.7891, 0.7404, 0.6872], ["Zn", 0.5517, 0.552, 0.9093], ["Zn", 0.8116, 0.6809, 0.0475], ["O", 0.2752, 0.0765, 0.5347], ["Zn", 0.169, 0.6248, 0.7906], ["Ga", 0.5789, 0.4989, 0.6176], ["O", 0.7489, 0.0102, 0.9568], ["Zn", 0.1237, 0.3947, 0.6146], ["Zn", 0.5971, 0.3077, 0.0622], ["O", 0.004, 0.6282, 0.8141], ["N", 0.81, 0.534, 0.115], ["O", 0.3386, 0.1206, 0.0339], ["Zn", 0.366, 0.2549, 0.1121], ["O", 0.2425, 0.3473, 0.1433], ["N", 0.9011, 0.8435, 0.3601], ["O", 0.9534, 0.7681, 0.0685], ["O", 0.1855, 0.2651, 0.3912], ["Zn", 0.9413, 0.0843, 0.6464], ["Zn", 0.3507, 0.6711, 0.2525], ["Zn", 0.7339, 0.4885, 0.4108], ["O", 0.5544, 0.6004, 0.0677], ["O", 0.1014, 0.252, 0.9542], ["O", 0.269, 0.4347, 0.5755], ["Zn", 0.8427, 0.2916, 0.2176], ["Zn", 0.1566, 0.61, 0.3165], ["Zn", 0.1976, 0.4793, 0.067], ["O", 0.6176, 0.5561, 0.7623], ["N", 0.036, 0.0691, 0.3976], ["Zn", 0.3004, 0.6595, 0.9708], ["Zn", 0.1386, 0.2875, 0.2415], ["Zn", 0.2165, 0.8927, 0.8913], ["Zn", 0.6694, 0.5608, 0.1761], ["O", 0.9104, 0.9433, 0.5852], ["O", 0.6979, 0.2571, 0.7725], ["Zn", 0.9965, 0.0666, 0.2463], ["Zn", 0.9954, 0.4664, 0.8256], ["Zn", 0.8061, 0.1087, 0.0761], ["Zn", 0.3851, 0.9679, 0.5509], ["O", 0.1328, 0.9497, 0.0217], ["O", 0.1186, 0.8382, 0.4912], ["Zn", 0.5202, 0.7672, 0.5669], ["O", 0.2135, 0.7587, 0.2563], ["Zn", 0.7859, 0.6226, 0.5885], ["O", 0.7088, 0.0079, 0.7154], ["Zn", 0.8303, 0.2472, 0.8712], ["Zn", 0.4274, 0.9802, 0.9932], ["O", 0.6171, 0.398, 0.9349], ["Zn", 0.4121, 0.9932, 0.2858], ["Zn", 0.8736, 0.8551, 0.2047], ["Zn", 0.3587, 0.3703, 0.6844], ["N", 0.0974, 0.3634, 0.763], ["O", 0.5035, 0.0579, 0.5997], ["Zn", 0.4414, 0.4948, 0.1181], ["O", 0.6391, 0.1544, 0.0839], ["N", 0.5309, 0.8243, 0.7174], ["Zn", 0.3547, 0.1464, 0.8589], ["O", 0.2371, 0.5169, 0.9083], ["Zn", 0.6979, 0.8652, 0.0051], ["N", 0.4975, 0.6064, 0.5363], ["Zn", 0.336, 0.5907, 0.5419], ["O", 0.0834, 0.1498, 0.6431], ["O", 0.7329, 0.7958, 0.1588], ["N", 0.9889, 0.3541, 0.2028], ["Zn", 0.7141, 0.163, 0.6446], ["O", 0.3576, 0.8218, 0.5025], ["N", 0.5584, 0.9899, 0.3052], ["O", 0.3163, 0.5896, 0.1178], ["Zn", 0.7898, 0.42, 0.0041]]}, "run_times": ["r²SCAN and HSE06 on the channel's crystal in our DFT code (4 atoms): 11 s on 16 vCPUs (Intel Xeon).", "melt, quench and vibrations of the glass with PET-MAD, 6 runs (137 atoms): 2,970 to 6,340 s each on 4 vCPUs (AMD EPYC).", "r²SCAN relaxation of the glass in our DFT code, 6 runs (137 atoms): 300 to 869 s each on 16 vCPUs (Intel Xeon).", "levels of the glass in our DFT code, once with HSE06 and twice with dielectric-dependent PBE0, 6 runs (137 atoms): 834 to 1,335 s each on 16 vCPUs (Intel Xeon).", "melt and quench of the insulator on the channel with PET-MAD, 10 runs (329 atoms): 1,541 to 2,357 s each on 16 vCPUs (AMD EPYC).", "r²SCAN relaxation of the stack in our DFT code, 10 runs (419 atoms): 474 to 959 s each on 16 vCPUs (Intel Xeon)."]}